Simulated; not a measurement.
{"what": "The least recoil energy that knocks SiH off a surface, as in sputtering and in the ion step of plasma atomic layer etching", "surface": "bare Si(100), with buckled dimers (p(2×2)), then modified (added H: 2 in the cell, or 1.7 per nm²)", "kick": "It's given to the group SiH, led by its Si, along the outward normal.", "series": "Other records change the material, its ending, the modifier, its coverage, the kicked atoms or the angle.", "method": "Born–Oppenheimer molecular dynamics in plane-wave PAW DFT, with r²SCAN in VASP, a cutoff of 400 eV and no dipole correction. It has a shifted 2×2 mesh, Gaussian smearing of 0.08 eV, whose free energy it follows, and the PAW files H and Si.", "search": "The kicked atoms are given one common velocity, and the rest start still, at 0 K. Velocity Verlet moves them on VASP's forces, with no thermostat and a time step that keeps each move under about 0.1 Å. As bonds stretch, the electrons are solved again from spin-polarised starts, and a lower state is taken. A trial near the threshold then goes back to about where that state became the lower. The energy that it still gains is added to the outward motion of the kicked atoms and their ligands. A trial ends once the leading atom has turned back, or has come clear, with whatever it carries, by 2.5 Å more than the covalent radii's sum and at least 4 Å, or by 0.8 Å less once it's over the whole slab and pulled by under 0.2 eV/Å. One that does neither in 1.6 ps or 700 steps, or that nears the slab's next image, counts as not leaving. One that is clear counts as leaving if it has energy to spare. That is its kinetic energy along the normal, less the binding that remains and the numerical drift of the total energy, of which a hot molecule, or one with atoms that weren't kicked, is charged only its rise's share. The binding comes from the slab and the fragment calculated apart, each neutral and as it stands. Kicks are tried until one that takes it off and one that doesn't lie within 6%. That assumes that a stronger kick never does less, which can fail where the atom runs into others or can take them with it. Where that seemed likely, a weaker kick was tried too.", "limits": "This is one site and one direction, and counts only the first flight. What leaves is taken to be neutral, and the electrons stay in their lowest state that was found. Their total spin is free to change, which a real flight may be too quick for, and would then cost more. There are no vibrations, which would spread the threshold, and no spin–orbit coupling, which would lower it for a heavy open-shell atom. It isn't the ion energy at which sputtering begins, since an ion passes on only part of its energy, and that has to be turned outwards.", "check_against_measurements": "Three thresholds in r²SCAN were checked against electron-beam damage. A threshold's largest part is the energy to free an atom, which was checked by 24 elements' cohesive energies, without zero-point or spin–orbit terms. In r²SCAN those are a mean of 0.36 eV (6%) off, and the differences between elements 0.51 eV (25%), of which 94% have the right sign. The three thresholds meet the marks that were set beforehand, but those differences miss theirs, of 20%, so a comparison between elemental solids is rough. Si's own cohesive energy is 4.67 eV, 0.2% over its sublimation enthalpy at 298 K (CODATA, 1989). Its bonds to other elements weren't checked.", "slab": "H₁₈Si₅₆, over 118 Å². The slab was cut from the bulk crystal, with 7 atomic layers and an H-capped back. The lowest 2 layers and their H are held. Of the surface before its modification: The p(2×2) buckling stands in for the real face's closely related c(4×2). The modified layer is the lowest, in r²SCAN+rVV10 in our DFT code, of those that learned potentials proposed after 4,852 trial structures. A plasma leaves a layer that is less ordered, and often thicker. Its lattice is r²SCAN+rVV10's, from our DFT code. Its free atoms were relaxed in r²SCAN in VASP, to a largest force of 0.03 eV/Å.", "threshold_in_r²SCAN": {"eV": 9.1, "between_eV": [9.084, 9.505], "found": "where the spare energy vanishes, by interpolation", "the_Si_leaves_just_above_it_as": "SiH", "ratio_to_the_frozen_removal_energy": 1.32, "note": "After a kick of 9.084 eV, SiH comes clear, but too slowly along the normal to get away. It then still has 0.9 eV of sideways motion, and wasn't followed further, so it might bounce off, and a kick under this threshold remove it in the end."}, "the_kicked_atoms": {"about": "In r²SCAN, before the kick. Bonds are judged by distance, up to 1.25 times the covalent radii's sum, but none is counted between a compound's cations, and only one for an H on a non-metal. Bader's charges scatter by about 0.1 e between like atoms, and divide a bond between the host's own atoms unreliably.", "kicked_mass_Da": 29.1, "depth_of_the_Si_under_the_highest_atom_Å": 1.38, "bonds_to_the_rest_Å": {"Si–Si": [2.36, 2.36, 2.4]}, "bonds_within_the_group_Å": {"Si–H": [1.49]}, "Bader_charges_e": {"the_kicked_Si": 0.74, "the_whole_group": 0.13, "mean_of_the_atoms_that_hold_it": {"Si": 0.17}}, "the_slab's_gap_on_these_k_points_eV": 0.65}, "frozen_removal_energy": {"about": "The energy to take the kicked atoms far away with every atom frozen, theirs and the slab's, as single points on the r²SCAN structure. The slab and the free atoms are each neutral, and each the lowest that a few starting spins led to. The other methods start from r²SCAN's electronic states, and only rVV10 has long-range dispersion. Nothing relaxes, so it's more than a desorption energy.", "eV": {"r²SCAN": 6.89, "r²SCAN+rVV10": 7.04, "PBEsol": 6.86, "RPBE": 6.14, "HSE06": 7.08}, "the_methods": "agree that it costs energy", "spread_eV": 0.94, "spread_%_of_r²SCAN's": 13.7, "moments_in_r²SCAN_μB": {"free SiH": 1, "the slab that is left": 0.98}}, "trials_in_r²SCAN": [{"kick_eV": 9.084, "outcome": "SiH comes clear, but would fall back", "after_fs": 245, "steps_calculated": 172, "highest_rise_of_the_group's_centre_Å": 4.87, "kinetic_energy_along_the_normal_eV": 0.01, "binding_that_remains_eV": 0.04, "spare_eV": -0.05, "gained_by_changes_of_spin_state_eV": 0.08, "drift_of_the_total_energy_%_of_the_kick": 0.4}, {"kick_eV": 9.505, "outcome": "SiH leaves", "after_fs": 132, "steps_calculated": 93, "highest_rise_of_the_group's_centre_Å": 5.01, "kinetic_energy_along_the_normal_eV": 1.0, "binding_that_remains_eV": 0.03, "spare_eV": 0.96, "gained_by_changes_of_spin_state_eV": 0.07, "drift_of_the_total_energy_%_of_the_kick": 0.2}, {"kick_eV": 9.945, "outcome": "SiH leaves", "after_fs": 107, "steps_calculated": 91, "highest_rise_of_the_group's_centre_Å": 4.72, "kinetic_energy_along_the_normal_eV": 1.47, "binding_that_remains_eV": 0.05, "spare_eV": 1.43, "gained_by_changes_of_spin_state_eV": 0.06, "drift_of_the_total_energy_%_of_the_kick": -0.1}], "the_slowest_flight_that_left": {"about": "In r²SCAN, after the kick of 9.505 eV. The rise, the kinetic energy and the pull are along the normal, for the centre of mass of the kicked atoms with any ligands that hung on them, less any that have broken away. Their moment is that within the PAW spheres, which hold only part of it.", "columns": ["fs", "rise_Å", "kinetic_energy_eV", "the_cell's_potential_energy_eV", "pull_back_eV_per_Å", "moment_μB"], "rows": [[6.91, 0.54, 8.45, 1.04, 3.52, 0.0], [14.36, 1.06, 6.26, 3.08, 4.57, 0.0], [23.42, 1.58, 3.96, 5.14, 3.98, 0.0], [32.84, 2.03, 2.99, 6.04, 1.81, 0.42], [44.25, 2.5, 2.28, 6.39, 1.31, 0.0], [58.58, 3.02, 1.63, 6.34, 1.22, 0.0], [74.69, 3.5, 1.19, 6.97, 0.46, 0.19], [94.27, 4.03, 1.06, 7.38, 0.12, 0.24], [114.07, 4.55, 1.02, 7.37, 0.03, 0.27], [131.67, 5.01, 1.0, 7.25, 0.03, 0.28]], "hardest_pull_eV_per_Å": 4.57, "at_a_rise_of_Å": 1.06, "as_SiH_comes_clear": {"angle_from_the_normal_deg": 34, "kinetic_energy_of_its_sideways_motion_eV": 0.47, "kinetic_energy_of_its_rotation_and_vibration_eV": 0.07, "kinetic_energy_of_the_slab_eV": 0.74, "largest_move_of_an_atom_of_the_slab_Å": 1.16}}, "tests_of_the_method": {"The frozen removal energy in r²SCAN on a Γ-centred 3×3 mesh": {"eV": 6.89, "difference_eV": 0.0, "difference_%": 0.0}, "The whole search in r²SCAN with half the time step": {"eV": 9.09, "difference_eV": -0.02, "difference_%": -0.2, "between_eV": [8.845, 9.331], "note": "The kicks that were tried don't resolve this difference."}}, "structure": {"about": "In Å, with atoms counted from 0.", "cell": [[10.872, 0.0, 0.0], [0.0, 10.872, 0.0], [0.0, 0.0, 24.3]], "symbols": ["Si", "Si", "Si", "Si", "Si", "Si", "Si", "Si", "Si", "Si", "Si", "Si", "Si", "Si", "Si", "Si", "H", "H", "H", "H", "H", "H", "H", "H", "H", "H", "H", "H", "H", "H", "H", "H", "Si", "Si", "Si", "Si", "Si", "Si", "Si", "Si", "Si", "Si", "Si", "Si", "Si", "Si", "Si", "Si", "Si", "Si", "Si", "Si", "Si", "Si", "Si", "Si", "Si", "Si", "Si", "Si", "Si", "Si", "Si", "Si", "Si", "Si", "Si", "Si", "Si", "Si", "Si", "Si", "H", "H"], "positions": [[5.436, 5.436, 2.928], [8.154, 8.154, 2.928], [5.436, 0.0, 2.928], [8.154, 2.718, 2.928], [0.0, 5.436, 2.928], [2.718, 8.154, 2.928], [0.0, 0.0, 2.928], [2.718, 2.718, 2.928], [9.513, 6.795, 4.287], [1.359, 9.513, 4.287], [9.513, 1.359, 4.287], [1.359, 4.077, 4.287], [4.077, 6.795, 4.287], [6.795, 9.513, 4.287], [4.077, 1.359, 4.287], [6.795, 4.077, 4.287], [4.622, 4.638, 2.007], [6.25, 6.233, 2.007], [7.356, 7.339, 2.007], [8.951, 8.968, 2.007], [4.644, 10.056, 2.0], [6.227, 0.815, 2.0], [7.338, 1.927, 2.0], [8.969, 3.509, 2.0], [0.791, 6.251, 2.0], [10.08, 4.62, 2.0], [3.533, 8.945, 2.0], [1.903, 7.362, 2.0], [0.814, 0.798, 2.007], [10.057, 10.074, 2.007], [1.92, 1.904, 2.007], [3.515, 3.532, 2.007], [8.172, 5.418, 5.642], [0.038, 8.112, 5.645], [8.143, 0.012, 5.647], [10.825, 2.764, 5.642], [2.706, 5.446, 5.647], [5.393, 8.197, 5.638], [2.726, 10.863, 5.646], [5.478, 2.68, 5.645], [1.37, 6.77, 7.096], [4.059, 9.53, 7.094], [1.334, 1.384, 6.902], [4.098, 4.063, 6.914], [6.778, 6.811, 6.887], [9.526, 9.491, 6.914], [6.819, 1.348, 7.096], [9.497, 4.093, 7.107], [-0.001, 5.438, 8.519], [2.71, 8.155, 8.492], [0.003, 0.0, 8.235], [2.718, 2.715, 8.235], [5.471, 5.42, 8.22], [8.17, 8.118, 8.219], [5.434, 10.879, 8.493], [8.152, 2.719, 8.519], [4.183, 6.743, 9.716], [6.846, 9.406, 9.716], [4.079, 1.502, 9.765], [6.676, 4.123, 9.758], [9.467, 6.913, 9.758], [1.216, 9.511, 9.765], [9.673, 1.367, 9.772], [1.351, 3.917, 9.773], [3.428, 4.677, 10.492], [5.996, 7.594, 10.966], [2.022, 0.696, 10.503], [5.028, 3.152, 11.188], [7.694, 5.896, 10.94], [10.438, 8.561, 11.188], [8.913, 10.162, 10.492], [0.45, 2.268, 11.233], [8.048, 5.541, 12.346], [5.591, 7.998, 12.343]], "held_atoms": [0, 1, 2, 3, 4, 5, 6, 7, 8, 9, 10, 11, 12, 13, 14, 15, 16, 17, 18, 19, 20, 21, 22, 23, 24, 25, 26, 27, 28, 29, 30, 31], "kicked_atoms": [65, 73], "direction_of_the_kick": [0, 0, 1], "moves_of_over_0.2_Å_by_the_end_of_the_trial_at_9.505_eV": {"Si 52": [0.11, 0.09, 0.28], "Si 53": [-0.09, -0.11, 0.28], "Si 56": [0.26, 0.41, 0.17], "Si 57": [-0.41, -0.26, 0.17], "Si 59": [0.11, 0.09, 0.29], "Si 60": [-0.09, -0.11, 0.3], "Si 64": [0.05, 0.38, 0.06], "Si 65": [1.09, -1.09, 5.11], "Si 67": [-0.14, 0.17, -0.18], "Si 68": [0.46, -0.47, 0.55], "Si 69": [-0.18, 0.14, -0.18], "Si 70": [-0.38, -0.05, 0.06], "H 72": [0.79, -0.8, 0.27], "H 73": [1.58, -1.28, 2.22]}}, "run_times": ["r²SCAN relaxation in VASP (74 atoms): 169 s on 32 vCPUs (Intel Xeon).", "single point in VASP (r²SCAN), 8 runs (72 to 74 atoms): 67 to 842 s each on 32 vCPUs (AMD EPYC, Intel Xeon).", "single points of a free atom or molecule in VASP, in several spin states (r²SCAN), 5 runs (2 atoms): 33 to 51 s each on 16 vCPUs (AMD EPYC, Intel Xeon).", "a leg of a r²SCAN trajectory in VASP, 18 runs (74 atoms): 1,396 to 4,751 s each on 32 vCPUs (AMD EPYC, Intel Xeon).", "single points in VASP (r²SCAN, r²SCAN+rVV10, PBEsol, RPBE), 2 runs (72 to 74 atoms): 150 to 386 s each on 32 vCPUs (AMD EPYC, Intel Xeon).", "single points of a free atom or molecule in VASP, in several spin states (r²SCAN, r²SCAN+rVV10, PBEsol, RPBE) (2 atoms): 45 s on 16 vCPUs (Intel Xeon).", "r²SCAN single point in VASP, with Bader's charges by critic2 (74 atoms): 123 s on 32 vCPUs (AMD EPYC).", "single points in VASP (r²SCAN, HSE06), 2 runs (72 to 74 atoms): 665 to 1,503 s each on 32 vCPUs (AMD EPYC, Intel Xeon).", "single points of a free atom or molecule in VASP, in several spin states (r²SCAN, HSE06) (2 atoms): 66 s on 16 vCPUs (Intel Xeon)."]}